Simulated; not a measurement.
{"formula": "NaNd2RuO6", "space_group": "P2_1/c", "property": "electronic permittivity and Born charges", "method": {"name": "HSE06 perturbation theory, with the ions held, on the structure from r²SCAN, in its magnetic order", "program": "our DFT code", "known_error": "In our tests of HSE06 on 15 magnetic insulators, beside four in which it gave no value or didn't finish, the electronic permittivity was typically 6% from the measured one, and no crystal's mean error was much over 10%, except in two compounds of Eu, whose values were 20 and 51% too high, but no tested crystal had 4f in the core or had a moment on a 4d or 5d metal."}, "notes": ["The indices and the reflectance, at normal incidence, hold well below the gap and above the vibrations, and the polarisability is by Clausius and Mossotti's relation. A single permittivity is a mean over directions, and the single index and the reflectance follow from the mean electronic permittivity. The principal indices are listed lowest first, and the birefringence is their spread.", "Tensors have x along a and y in the plane of a and b, and a Born tensor is that of the atom at its site's listed position, with a row for each direction of the field. An element's sites are numbered in the structure's order.", "The structure's stability wasn't tested in HSE06.", "The remaining notes are on the crystal's structure and ground state.", "Nd is calculated as trivalent, with its 4f electrons held in the core, so their moment and levels are left out. Its PAW file is pslibrary's, regenerated with an added f projector that was set by agreement with VASP.", "r²SCAN can choose the wrong magnetic order, or give one to a crystal that really has none."], "caution": "Some of these results are doubtful; see the notes after them.", "values": {"electronic_permittivity": 4.69, "refractive_index": 2.17, "principal_refractive_indices": [2.123, 2.183, 2.19], "birefringence": 0.067, "reflectance_below_the_gap": 0.136, "electronic_polarisability_Å3_per_formula_unit": 17.0, "electronic_permittivity_tensor": [[4.73, 0, 0.12], [0, 4.76, 0], [0.12, 0, 4.57]], "born_charges_e": [{"site": "Na", "mean": 1.26, "tensor": [[1.22, 0.14, -0.16], [-0.11, 1.33, 0.04], [0.15, 0.07, 1.24]]}, {"site": "Nd", "mean": 4.02, "tensor": [[4.17, 0.21, 0.36], [0.27, 4.17, 0.24], [-0.15, 0.71, 3.74]]}, {"site": "Ru", "mean": 5.43, "tensor": [[5.59, 0.13, -0.29], [0.69, 5.33, -0.22], [0.55, 0.22, 5.36]]}, {"site": "O1", "mean": -2.41, "tensor": [[-3.11, 0.34, -0.38], [0.33, -2.01, 0.29], [-0.47, 0.15, -2.1]]}, {"site": "O2", "mean": -2.5, "tensor": [[-1.99, -0.48, -0.58], [-0.44, -3.45, -0.83], [-0.52, -0.82, -2.05]]}, {"site": "O3", "mean": -2.46, "tensor": [[-2.47, 0.33, 0.82], [0.37, -2.03, 0.52], [0.79, 0.47, -2.88]]}]}, "structure": {"cell": {"a": 5.501, "b": 5.923, "c": 9.564, "beta": 124.15}, "sites": [["Na", "2a", 0, 0, 0], ["Nd", "4e", 0.2266, 0.0725, 0.7472], ["Ru", "2d", 0.5, 0, 0.5], ["O", "4e", 0.1579, 0.1733, 0.4493], ["O", "4e", 0.2689, 0.7193, 0.4342], ["O", "4e", 0.3844, 0.0463, 0.2686]], "relaxed_in": "r²SCAN", "starting_structure": "a measured one from the Crystallography Open Database"}, "ground_state": {"method": "r²SCAN", "program": "our DFT code", "energy_above_hull_meV_per_atom": 0, "magnetic_order_without_4f_moments": "antiferromagnetic"}, "notes_on_the_results": {"notes": ["The field's k-mesh was a little too coarse. So HSE06's response is corrected by half of the change that PBEsol+U shows from that mesh to a converged one, since HSE06's electronic permittivity changed by about that share in our tests. Uncorrected, the mean electronic permittivity is 4.67.", "Where the gap without exact exchange is narrow or closed, as it is here, HSE06's electronic permittivity can be far off.", "The remaining notes are on the crystal's structure and ground state.", "Without a U, the gap in r²SCAN of a compound with moments on an open d shell can be several times too narrow.", "The ground state leaves out spin–orbit coupling, which is strong on Ru, and can change or remove the moments, and with them the order and any gap."]}, "run_times": {"this_property": ["Our DFT code, HSE06 single point (20 atoms, 24 k-points, spin-polarised): 3.8 min on 16 vCPUs (Intel Xeon).", "Our DFT code, HSE06 DFPT permittivity and Born charges with their ground state (20 atoms, 24 k-points, spin-polarised): 20 min on 32 vCPUs (Intel Xeon).", "Our DFT code, PBEsol+U single point (20 atoms, 36 k-points, spin-polarised): 33 s on 4 vCPUs (AMD EPYC).", "Our DFT code, PBEsol+U single point (20 atoms, 150 k-points, spin-polarised): 36 s on 16 vCPUs (Intel Xeon).", "Our DFT code, PBEsol+U single point with band energies, 2 runs (20 atoms, 150 k-points, spin-polarised): 17 s (bands at 38 k-points) and 71 s (bands at 147 k-points) on 16 vCPUs.", "Our DFT code, PBEsol+U DFPT permittivity and Born charges with their ground state, 2 runs (20 atoms, spin-polarised): 1.8 min (24 k-points) and 4.4 min (60 k-points, 144-point k-mesh for the field's response in a reduced basis) on 16 vCPUs (Intel Xeon).", "Together these used 14 vCPU-hours."]}}